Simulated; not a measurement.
{"formula": "KNaSnS3", "space_group": "Cmcm", "property": "refractive index and optical absorption", "method": {"name": "r²SCAN+rVV10 by independent particles, moved to HSE06's gap, without excitons, local fields, phonons or spin–orbit coupling", "program": "dft", "known_error": "In our tests on 54 crystals with direct gaps over 1.2 eV, it missed the refractive index measured below the gap by 3% on average, while Abbe numbers were about a quarter too high, and absorption near the edge was often only half the measured."}, "notes": ["The onsets share the error of HSE06's gap. In our tests on 150 semiconductors to which it gave 1 to 4 eV, HSE06 missed the measured gap by 0.3 eV on average, and was up to about 1 eV too narrow in ionic ones.", "The remaining notes are on the crystal's structure and ground state.", "The gap in r²SCAN+rVV10 is typically 20 to 30% too narrow, by our tests."], "caution": "Some of these results are doubtful; see the notes after them.", "values": {"refractive_index_at_long_wavelengths": 2.07, "electronic_permittivity": 4.3, "refractive_index_at_589_nm": 2.22, "refractive_index_at_589_nm_by_polarisation": {"along a": 2.27, "along b": 2.19, "along c": 2.2}, "birefringence_at_long_wavelengths": 0.036, "birefringence_at_589_nm": 0.079, "abbe_number": null, "onset_of_direct_absorption_at_1_per_μm_eV": 2.23, "onset_above_band_gap_eV": 0.31, "onset_of_direct_absorption_at_10_per_μm_eV": 4.11, "direct_absorption_at_589_nm_per_μm": 0.057, "efficiency_of_an_ideal_solar_cell_0.5_μm_thick_by_direct_absorption_percent": 14.5}, "structure": {"cell": {"a": 3.962, "b": 14.507, "c": 11.17}, "sites": [["K", "4c", 0, 0.2591, 0.25], ["Na", "4a", 0, 0, 0], ["Sn", "4c", 0, 0.5448, 0.25], ["S", "4c", 0, 0.9365, 0.25], ["S", "8f", 0, 0.3683, 0.575]], "relaxed_in": "r²SCAN+rVV10", "starting_structure": "a calculated one from the Alexandria database"}, "ground_state": {"method": "r²SCAN+rVV10", "program": "dft", "energy_above_hull_meV_per_atom": 69, "magnetic_order": "none"}, "notes_on_the_results": {"notes": ["Every transition is moved up by 0.65 eV, which makes the least direct gap 1.97 eV, as in HSE06. The band gap in HSE06 is 1.92 eV, and without phonons nothing is absorbed between the two.", "The transition across r²SCAN+rVV10's least direct gap, at Γ, is forbidden or nearly so: its Kane energy 2|p|²/m is under 0.01 eV. The first transition at that point whose mean Kane energy is 1 eV or more lies 0.72 eV higher.", "Some polarisation reaches 1 per μm at 2.16 eV, and at 2.94 eV all of them do, a spread of 0.77 eV. By axis, it is first reached at 2.16 eV along a, 2.68 eV along b and 2.94 eV along c.", "Up to 9 eV, the mean ε₂, smoothed by 0.1 eV, has peaks of 2.2 at 4.7 eV, 6.5 at 5.9 eV, 6.9 at 7.5 eV and 6.0 at 8.5 eV.", "Light of 589 nm lies above the direct gap, so the index there is the real part of a complex one, which we haven't tested and which can change fast with the wavelength. The mean index rises by 0.0969 from 656 to 486 nm, for an Abbe number of 12.6, which doesn't count, since the crystal absorbs at or near those wavelengths.", "Sunlight (AM1.5G) offers 16.4 mA/cm² above the band gap of 1.92 eV, of which a film 500 nm thick on a mirror, with no reflection at its front, absorbs 9.8 by direct transitions. With only the radiative loss of a perfect absorber with that gap, a film's efficiency would be 14.5%."]}, "run_times": {"this_property": ["HSE06 single point with band energies (12 atoms, 81 k-points, bands at 3 k-points): 37 s on 16 vCPUs (Intel Xeon).", "r²SCAN+rVV10 single point with independent-particle optics (12 atoms, 81 k-points, 108 bands, k·p interpolation between the k-points): 83 s on 4 vCPUs (Intel Xeon).", "r²SCAN+rVV10 single point with independent-particle optics (12 atoms, 81 k-points, 1 k-point for the optics, 19 empty bands): 33 s on 4 vCPUs (Intel Xeon).", "Together these used 18 vCPU-minutes."]}}